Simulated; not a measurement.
{"step": "Ru(chd)(CO)3* + O* → Ru(cyclo[CH2CHCHCHCHCH])(CO)3* + OH*", "covered_by": "O*, 12 in the cell, or 7.5 a nm²", "abbreviations": {"chd": "1,3-cyclohexadiene, C6H8"}, "face": "Ru(0001)", "about": "Part of a network of reactions for the thermal atomic layer deposition of Ru on itself. The slab was cut from the crystal at rev-vdW-DF2's lattice (a = 2.711, c = 4.276 Å), and is 6.4 Å thick, with its lowest 50% of atoms held. In rev-vdW-DF2's tests of this slab with Cl, CO and an adatom, a finer k-mesh than the energies' moved an energy of adsorption by up to 0.01 eV (0.5%), a wider cell (where the site was the same) by 0.01 eV (0.6%), and more held layers by 0.07 eV (3.3%), where the percentages are of those energies' mean size.", "method": "Plane-wave PAW DFT in our DFT code. rev-vdW-DF2 made the structures and vibrations, from starts that learned potentials proposed, and r²SCAN+rVV10, optB88-vdW and RPBE are single points on those structures. optB88-vdW is close kin to rev-vdW-DF2, so their agreement shows little. RPBE has no dispersion, so it binds large fragments too weakly, to the slab and to each other. A star marks what is adsorbed. Energies are electronic, with no zero-point energy unless they say so. PET-MAD ran with D3 dispersion. The slab is Ru100, with its lowest 50 atoms held, in a cell of 1.59 nm² by 25 Å, with a dipole correction. Its k-mesh is 2×2 shifted for structures and 3×3 shifted for energies, which are extrapolated from a Gaussian smearing of 0.2 eV. Each energy had a search for lower electronic states. rev-vdW-DF2's also tested for a magnet, and the other methods have spin only where it found one. In a bond or a structure the slab's atoms are marked (s) and the layer's (l), and z is from the slab's highest atom under the layer alone. Atoms count as bonded within 1.22 times the sum of their covalent radii plus 0.1 Å, and hollows of different stacking aren't told apart. Wavenumbers are with the slab held still, so by the reduced mass the stretch of a bond to one of its atoms is too low, by up to about half where that atom is much the lighter. The layer is held still too, so the stretch of a heavy atom's bond to one of its light atoms can be several times too low. The layer's copies are spectators, and whatever the equation names is added to them. Every structure has that same count, which stay whole on the slab but are arranged anew, and its energy is taken against the layer alone, as its own search arranged it, which needn't be the lowest way. What is added can squeeze the spectators into the rest of a small cell, which can cost more than on a wide face at this coverage. Only a metal atom that is added, bare or in a complex, may bond to spectators, and not if one of its ligands is their like. Any other bond to one counts as another species, and so as another step. Whether such a layer would form, or last at a process's temperature, isn't tested here. Each reactant and product is at its lowest found, in a cell of its own with the whole layer. But Ru(chd)(CO)3* was sought by landing the free molecule, so a lower form may lie behind a barrier. A path may pass through such a form, and the values still count from the given one.", "the_layer_alone_in_rev-vdW-DF2": {"copies_by_their_bonds": {"O to 3 Ru": 12}}, "search": "The learned potential PET-MAD began 18 scans and 40 guesses with the bonds half made, tried tops in 112 further arrangements of the spectators, and refined the lowest. DFT tried 3 of its lowest paths, and a lower one may exist. Moves between sites, of the spectators too, are taken to be faster than the step.", "known_errors": ["Against 15 barriers of small molecules on Ru, Rh, Ir and NiAl, derived from measurements (three are those of functionals that match molecular beams, one of them RPBE), the mean absolute error was 0.41 eV (46% of the mean size) in rev-vdW-DF2, 0.50 (55%) in r²SCAN+rVV10, 0.35 (39%) in optB88-vdW and 0.16 (18%) in RPBE. On average rev-vdW-DF2 put the 7 from the gas 0.56 eV (77%) too low, the 5 splittings on the surface 0.29 eV (31%) too low and the 3 recombinations 0.28 eV (22%) too high. In rev-vdW-DF2, 29 differences between them of over 0.2 eV (0.87 on average) were 58% off, and 86% had the right sign. So rev-vdW-DF2 missed our pass mark (0.2 eV and 25%, with differences under 50% off and 85% right in sign). RPBE met it. Trends between faces are barely tested. No measured case had a halogen, a precursor or a large ligand, or was on Mo or a silicide.", "In all 26 whole reactions that were checked against tabulated enthalpies (of metal halides, carbonyls and RuO₄), all four methods put the way from the gaseous precursor to the film too far uphill, by a mean 1.6 to 1.9 eV a molecule (47% to 57% of the mean size). Their spread doesn't show this error, and how it's shared among the steps is unknown.", "That check is of clean faces. Among spectators only two values were checked, water's binding among O on Ru and CO's barrier to burning among O on Rh (with 0.44 of a layer, against the measured 0.5), and the mean absolute error was 0.18 eV (20% of the mean size) in rev-vdW-DF2, 0.33 (37%) in r²SCAN+rVV10, 0.18 (21%) in optB88-vdW and 0.27 (30%) in RPBE. These are too few for a pass.", "A lower arrangement may exist. A fragment that is no step's reactant has seldom had such a start.", "Of 161 random states and tops on covered faces, a search twice as long from another seed found one lower by over 0.1 eV for 29 (18%), by 1.12 eV at most, and only a higher one for 25. It found one for 1 of the 2 that had none.", "In 14 random cases with no spin in the narrower cells, VASP's r²SCAN+rVV10 gave the saddles' heights over their two ends within 0.008 eV of this program's on average (1.0% of their mean size), and 0.04 eV at worst."], "outcome": "The top is a saddle that was converged on DFT's forces, with a negative curvature along its mode. DFT relaxations from its two sides gave the structures before and after it. Those could stop at 0.05 eV/Å, so either may be a shelf and no true minimum.", "top_above_the_reactants_eV": {"covered": {"rev-vdW-DF2": 1.57, "r²SCAN+rVV10": 1.53, "optB88-vdW": 1.52, "RPBE": 1.82, "range": "0.30 eV, 19% of their mean size (0.05 eV without RPBE)"}, "clean": {"rev-vdW-DF2": 1.74, "r²SCAN+rVV10": 1.84, "optB88-vdW": 1.75, "RPBE": 1.95}}, "rise_of_the_top_from_the_clean_face_eV": {"rev-vdW-DF2": 1.68, "r²SCAN+rVV10": 1.85, "optB88-vdW": 1.54, "RPBE": 1.68, "range": "0.31 eV, 18% of their mean size (0.31 eV without RPBE)", "signs": "agree"}, "rates": {"about": "By transition-state theory, at kT/h over the highest in free energy of the top and the two sides, with no tunnelling, diffusion or count of equivalent paths. Where two fragments meet, a constant is per site, and is to be multiplied by both coverages. The adsorbate's atoms vibrate harmonically on a rigid slab, with imaginary modes and those under 50 cm⁻¹ raised to that, which understates the entropy of what is loosely bound. They leave out the layer's own vibrations and the entropy of its arrangements. The products apart have no energy here, so no rise to them is counted.", "°C": [200, 300, 400], "forward": {"rev-vdW-DF2_zero_point_change_to_the_top_eV": -0.19, "rev-vdW-DF2_prefactor_over_the_top_at_300_°C_per_s": "3.1e+13", "log10_rate_constant_per_s": {"rev-vdW-DF2": [-1.3, 1.4, 3.3], "r²SCAN+rVV10": [-0.9, 1.7, 3.5], "optB88-vdW": [-0.7, 1.9, 3.7], "RPBE": [-3.9, -0.8, 1.4], "range": [3.2, 2.7, 2.3], "range_without_RPBE": [0.6, 0.5, 0.4]}}}, "in_rev-vdW-DF2": {"apart": {"Ru(chd)(CO)3*": "Ru to 3 Ru; C to 1 Ru; C to 3 Ru (×2); O to 1 Ru (×2)", "O*": "O to 3 Ru"}, "along_the_path": {"before": {"eV_against_the_top_on_the_structures_mesh": -0.92, "parting_C11–H13_Å": 1.1, "forming_H13–O22_Å": 2.37, "bonded": "Ru to 3 Ru; C to 2 Ru; O to 1 Ru (×2); C to 1 Ru (×2); O to 3 Ru"}, "top": {"eV_against_the_top_on_the_structures_mesh": 0.0, "parting_C11–H13_Å": 1.39, "forming_H13–O22_Å": 1.22, "bonded": "Ru to 3 Ru; C to 2 Ru; O to 1 Ru (×2); C to 1 Ru (×2); O to 3 Ru"}, "after": {"eV_against_the_top_on_the_structures_mesh": -0.36, "parting_C11–H13_Å": 2.2, "forming_H13–O22_Å": 0.98, "bonded": "Ru to 3 Ru; C to 2 Ru; O to 1 Ru (×2); C to 1 Ru (×2); O to 3 Ru"}}, "at_the_top": {"bonds_to_the_slab_Å": {"Ru1–Ru(s)": [2.66, 2.73, 2.87], "C16–Ru(s)": [2.02, 2.33], "O17–Ru(s)": [2.27], "C18–Ru(s)": [2.1], "C20–Ru(s)": [1.99], "O21–Ru(s)": [2.37], "O22–Ru(s)": [2.09, 2.1, 2.14]}, "own_bonds_Å": {"Ru1–C2": 2.23, "Ru1–C4": 2.17, "C2–C4": 1.43, "Ru1–C6": 2.26, "C4–C6": 1.42, "C6–C8": 1.52, "C8–C11": 1.51, "C11–H13": 1.39, "C2–C14": 1.43, "C11–C14": 1.41, "Ru1–C16": 2.09, "C16–O17": 1.22, "Ru1–C18": 2.06, "C18–O19": 1.18, "Ru1–C20": 2.1, "C20–O21": 1.22, "H13–O22": 1.22}, "bader_charge_e": -1.16, "bader_charges_e": {"Ru1": 0.59, "C2": -0.1, "C4": -0.08, "C6": -0.08, "C8": 0.05, "C11": -0.13, "C14": -0.05, "C16": 0.55, "O17": -1.07, "C18": 0.79, "O19": -1.07, "C20": 0.61, "O21": -1.09, "O22": -0.94}, "work_function_eV": {"the_layer_alone": 6.06, "with_it": 5.08}, "wavenumbers_cm-1": "1414i 60 75 79 95 111 128 148 151 156 195 215 243 259 271 293 297 324 332 340 346 372 386 388 401 437 438 476 514 543 561 591 630 761 843 856 866 926 936 958 967 992 995 1072 1105 1136 1140 1177 1217 1283 1311 1375 1414 1423 1430 1486 1547 1579 1817 2887 2981 2988 3053 3071 3091 3106", "to_the_nearest_spectators_Å": ["H15–O(l) 2.66", "O19–O(l) 2.89", "O21–O(l) 3.10"], "structure_Å": "Ru1 0.00 0.00 2.17; C2 -1.38 -0.64 3.79; H3 -1.75 -1.67 3.75; C4 -0.07 -0.36 4.30; H5 0.59 -1.15 4.66; C6 0.33 0.99 4.17; H7 1.37 1.24 4.38; C8 -0.68 2.11 4.39; H9 -0.28 3.06 4.01; H10 -0.79 2.25 5.49; C11 -2.02 1.79 3.78; H12 -2.89 2.37 4.12; H13 -2.16 2.37 2.52; C14 -2.27 0.43 3.48; H15 -3.24 0.15 3.06; C16 -0.34 -1.98 1.57; O17 -0.13 -3.06 2.09; C18 1.92 -0.74 2.10; O19 2.73 -0.93 2.93; C20 0.78 1.88 1.67; O21 1.29 2.89 2.11; O22 -2.34 2.74 1.38; Ru(s) -1.10 -1.08 -0.08; Ru(s) 0.26 1.28 -0.15; Ru(s) 1.63 -1.02 0.03; Ru(s) 0.25 -3.47 -0.12; Ru(s) 1.60 3.59 -0.13; Ru(s) -2.44 1.31 -0.13; Ru(s) -3.74 3.55 -0.04; Ru(s) -1.16 3.57 -0.16; O(l) -5.10 -0.31 1.21; O(l) 4.28 -2.65 1.20; O(l) 4.14 2.04 1.23"}}, "notes": ["Some of the clean face's values are from a cell of another width."], "run_times": ["a search for a fragment's layers with the learned potential PET-MAD (137 atoms): 3,325 s on 16 vCPUs (AMD EPYC).", "anneals by molecular dynamics, and relaxations with a learned potential, and not DFT (112 atoms): 113 s on one shared H100.", "relaxations with a learned potential, and not DFT (112 atoms): 1 s on one shared H100.", "rev-vdW-DF2 relaxation of a slab in our DFT code, 4 runs (112 atoms): 83 to 99 s each on 16 vCPUs (AMD EPYC).", "rev-vdW-DF2 single point on a slab in our DFT code, with a search for lower electronic states, 4 runs (112 to 134 atoms): 46 to 1,329 s each on 16 vCPUs (AMD EPYC).", "a search for a fragment's poses with the learned potential PET-MAD (121 atoms): 662 s on 16 vCPUs (AMD EPYC).", "a search for a step's saddles with the learned potential PET-MAD, 2 runs (122 to 134 atoms): 1,512 to 1,944 s each on 16 vCPUs (AMD EPYC).", "a search for a fragment's poses among spectators with the learned potential PET-MAD (133 atoms): 906 s on 16 vCPUs (AMD EPYC).", "rev-vdW-DF2 search for a saddle and its ends in our DFT code, with the learned potential PET-MAD choosing the steps (134 atoms): 1,633 s on 16 vCPUs (AMD EPYC).", "r²SCAN+rVV10 single point on a slab in our DFT code, with a search for lower electronic states, 2 runs (112 to 134 atoms): 363 to 537 s each on 16 vCPUs (AMD EPYC).", "optB88-vdW single point on a slab in our DFT code, with a search for lower electronic states, 2 runs (112 to 134 atoms): 110 to 171 s each on 16 vCPUs (AMD EPYC).", "RPBE single point on a slab in our DFT code, with a search for lower electronic states, 2 runs (112 to 134 atoms): 75 to 183 s each on 16 vCPUs (AMD EPYC).", "rev-vdW-DF2 force constants of an adsorbate by finite differences in our DFT code, 4 runs (134 atoms): 1,083 to 1,880 s each on 16 vCPUs (AMD EPYC)."]}